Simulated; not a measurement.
{"formula": "RbAuS", "space_group": "Cmcm", "property": "infrared spectrum", "method": {"name": "r²SCAN+rVV10, from the harmonic vibrations at Γ and the Born charges, with the response to a field in r²SCAN", "program": "dft", "known_error": "In our tests of r²SCAN on 200 measured infrared and Raman lines of 41 crystals, half of the frequencies were within 1.6% and nine in ten within 7%, soft ones worst, but no intensity was compared with a measurement."}, "notes": ["By symmetry, the optical modes are 2Ag + 2B1g + 2B3g, seen in Raman spectra alone; 3B1u + 3B2u + 2B3u, seen in infrared spectra alone; and Au, seen in neither.", "Only a few kinds of bond are examined in naming a mode's motion, so it may also stretch others.", "The lines are at their harmonic, transverse frequencies. Stability away from Γ wasn't calculated. Intensities are areas, averaged over directions and for a mole of the formula as it's written. A relative one has the largest as 100, and is null where symmetry forbids the line. Brackets give the direction of the field that is absorbed. Only the main shares of the kinetic energy are given.", "The values leave out spin–orbit coupling.", "The remaining notes are on the crystal's structure and ground state.", "The gap in r²SCAN+rVV10 is typically 20 to 30% too narrow, by our tests.", "With spin–orbit coupling a gap in r²SCAN+rVV10 is usually too narrow, so it needn't be nearer the real one than the gap without."], "caution": "The crystal's structure or ground state is in some doubt; see the notes after the results.", "structure": {"cell": {"a": 6.547, "b": 8.117, "c": 6.502}, "sites": [["Rb", "4c", 0, 0.3756, 0.25], ["Au", "4a", 0, 0, 0], ["S", "4c", 0, 0.7962, 0.25]], "relaxed_in": "r²SCAN+rVV10", "starting_structure": "a measured one from the Crystallography Open Database"}, "values": {"infrared_active_lines": 8, "strongest_line_cm-1": 320, "its_intensity_km_per_mol": 104, "total_intensity_km_per_mol": 265, "highest_polar_longitudinal_frequency_cm-1": 345, "lines": [{"frequency_cm-1": 38, "symmetry": "B1g", "relative_intensity": null, "raman_active": true, "kinetic_energy": "Rb 71%, S 29%"}, {"frequency_cm-1": 50, "symmetry": "B1u (∥ c)", "relative_intensity": 18, "raman_active": false, "kinetic_energy": "Rb 62%, Au 30%"}, {"frequency_cm-1": 54, "symmetry": "Au", "relative_intensity": null, "raman_active": false, "kinetic_energy": "Au 100%"}, {"frequency_cm-1": 75, "symmetry": "B1u (∥ c)", "relative_intensity": 1, "raman_active": false, "kinetic_energy": "Au 85%"}, {"frequency_cm-1": 77, "symmetry": "B3g", "relative_intensity": null, "raman_active": true, "kinetic_energy": "Rb 100%"}, {"frequency_cm-1": 78, "symmetry": "B3u (∥ a)", "relative_intensity": 12, "raman_active": false, "kinetic_energy": "Rb 63%, Au 34%"}, {"frequency_cm-1": 83, "symmetry": "Ag", "relative_intensity": null, "raman_active": true, "kinetic_energy": "Rb 100%"}, {"frequency_cm-1": 85, "symmetry": "B2u (∥ b)", "relative_intensity": 3, "raman_active": false, "kinetic_energy": "Au 90%"}, {"frequency_cm-1": 89, "symmetry": "B2u (∥ b)", "relative_intensity": 22, "raman_active": false, "kinetic_energy": "Rb 72%, Au 26%"}, {"frequency_cm-1": 145, "symmetry": "B1g", "relative_intensity": null, "raman_active": true, "kinetic_energy": "S 71%, Rb 29%"}, {"frequency_cm-1": 181, "symmetry": "B3u (∥ a)", "relative_intensity": 27, "raman_active": false, "kinetic_energy": "S 87%"}, {"frequency_cm-1": 320, "symmetry": "B1u (∥ c)", "relative_intensity": 100, "raman_active": false, "kinetic_energy": "S 78%, Au 22%", "motion": "stretches Au–S"}, {"frequency_cm-1": 320, "symmetry": "B3g", "relative_intensity": null, "raman_active": true, "kinetic_energy": "S 100%", "motion": "stretches Au–S"}, {"frequency_cm-1": 329, "symmetry": "B2u (∥ b)", "relative_intensity": 69, "raman_active": false, "kinetic_energy": "S 78%, Au 22%", "motion": "stretches Au–S"}, {"frequency_cm-1": 329, "symmetry": "Ag", "relative_intensity": null, "raman_active": true, "kinetic_energy": "S 100%", "motion": "stretches Au–S"}]}, "ground_state": {"method": "r²SCAN+rVV10", "program": "dft", "energy_above_hull_meV_per_atom": 0, "magnetic_order": "none"}, "notes_on_the_results": {"notes": ["The Born charges, as means over directions and each element's atoms, are 1.27 for Rb, 0.13 for Au and −1.40 for S. A line's dipole needn't follow from the mean Born charges, since their principal values run from −0.53 to 1.37 for Au and from −1.82 to −0.81 for S.", "The remaining notes are on the crystal's structure and ground state.", "Learned potentials relaxed some other structures of this formula and put them higher, and DFT didn't calculate them, so one may still be lower."]}, "run_times": {"this_property": ["r²SCAN+rVV10 finite-difference Γ-point phonons with their ground state (6 atoms, 96 k-points): 19 s on 16 vCPUs (AMD EPYC).", "r²SCAN DFPT permittivity and Born charges with their ground state (6 atoms, 96 k-points, further k-points of its own for the field's response): 10 s on 16 vCPUs (AMD EPYC).", "Together these used 7.7 vCPU-minutes."]}}